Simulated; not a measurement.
{"formula": "LiH2PO3", "space_group": "Pna2_1", "property": "phonon spectrum", "method": {"name": "harmonic phonons by finite displacements in r²SCAN", "program": "The DFT code for the forces and phonopy 4.13 for the interpolation, with our own scripts for the force constants and sums", "known_error": "In our tests of r²SCAN on insulators without moments, the highest optical frequency at Γ, without any longitudinal shift, was typically 1.3% from the measured one (91 crystals) and the entropy at 298 K 1.2% (62), with nine in ten within about 6 and 4%, but one soft polar mode was 30% too low."}, "notes": ["The force constants are from frozen waves at 8 distinct wavevectors, on a superlattice that is at least 10 Å across.", "The LO–TO splitting is from Born charges and ε∞ found by perturbation theory with r²SCAN.", "The optical frequencies at Γ are without the shift of the longitudinal modes.", "The sums over the modes are given whether or not the crystal survives to each temperature, and leave out anharmonicity and thermal expansion.", "An instability between the calculated wavevectors could be missed, as could a weak one to a uniform strain.", "The Debye temperature is that of a Debye spectrum with the same mean frequency, and can lie far from the usual one, which rests on the sound waves.", "The dispersion's lines are in the reciprocal axes of the conventional cell, and run from Γ up to the wave that doubles the primitive cell. A point with * is interpolated, which is least sure for the lowest branches, and can make a real mode imaginary. At ζ = 0 the longitudinal modes have their shift for that direction.", "Wavevectors q are in the reciprocal axes of the conventional cell.", "The remaining notes are on the crystal's structure and ground state.", "The gap in r²SCAN is typically 20 to 30% too narrow, by our tests."], "values": {"has_imaginary_modes": false, "highest_frequency_cm-1": 2758, "optical_frequencies_at_gamma_cm-1": [74, 77, 77, 80, 90, 104, 127, 129, 137, 139, 142, 146, 157, 171, 173, 179, 179, 273, 275, 294, 311, 335, 350, 382, 383, 387, 403, 424, 427, 429, 430, 447, 454, 460, 470, 477, 478, 502, 521, 526, 526, 546, 555, 565, 576, 881, 885, 894, 894, 943, 945, 953, 955, 1016, 1017, 1019, 1019, 1024, 1028, 1046, 1047, 1051, 1052, 1092, 1093, 1163, 1163, 1175, 1246, 1323, 1333, 1333, 1336, 2504, 2504, 2505, 2505, 2642, 2647, 2704, 2733], "highest_longitudinal_frequency_at_gamma_cm-1": 2757, "frequencies_at_zone_boundary_cm-1": {"q = (1/2, 0, 0)": [40, 40, 45, 45, 80, 80, 91, 91, 109, 109, 119, 119, 147, 147, 157, 157, 170, 170, 184, 184, 271, 271, 302, 302, 342, 342, 386, 386, 393, 393, 425, 425, 432, 432, 461, 461, 466, 466, 477, 477, 513, 513, 532, 532, 558, 558, 577, 577, 883, 883, 894, 894, 944, 944, 956, 956, 1016, 1016, 1021, 1021, 1025, 1025, 1047, 1047, 1051, 1051, 1094, 1094, 1169, 1169, 1246, 1246, 1333, 1333, 1337, 1337, 2505, 2505, 2505, 2505, 2644, 2644, 2735, 2735], "q = (0, 1/2, 0)": [62, 62, 87, 87, 91, 91, 107, 107, 130, 130, 135, 135, 140, 140, 160, 160, 190, 190, 212, 212, 263, 263, 274, 274, 341, 341, 382, 382, 399, 399, 408, 408, 438, 438, 447, 447, 475, 475, 483, 483, 517, 517, 537, 537, 561, 561, 579, 579, 884, 884, 891, 891, 947, 947, 951, 951, 1012, 1012, 1018, 1018, 1041, 1041, 1044, 1044, 1067, 1067, 1085, 1085, 1160, 1160, 1191, 1191, 1331, 1331, 1334, 1334, 2505, 2505, 2507, 2507, 2711, 2711, 2734, 2734], "q = (1/2, 1/2, 0)": [64, 64, 75, 75, 107, 107, 108, 108, 132, 132, 137, 137, 148, 148, 153, 153, 195, 195, 197, 197, 263, 263, 275, 275, 343, 343, 389, 389, 392, 392, 408, 408, 441, 441, 445, 445, 479, 479, 480, 480, 516, 516, 535, 535, 561, 561, 581, 581, 884, 884, 891, 891, 948, 948, 950, 950, 1013, 1013, 1018, 1018, 1042, 1042, 1043, 1043, 1066, 1066, 1084, 1084, 1167, 1167, 1187, 1187, 1331, 1331, 1334, 1334, 2505, 2505, 2507, 2507, 2718, 2718, 2726, 2726], "q = (0, 0, 1/2)": [74, 74, 85, 85, 106, 106, 107, 107, 123, 123, 130, 130, 147, 147, 154, 154, 162, 162, 196, 196, 259, 259, 261, 261, 364, 364, 366, 366, 402, 402, 404, 404, 432, 432, 440, 440, 485, 485, 489, 489, 528, 528, 533, 533, 562, 562, 566, 566, 892, 892, 904, 904, 955, 955, 956, 956, 1021, 1021, 1024, 1024, 1042, 1042, 1042, 1042, 1070, 1070, 1084, 1084, 1168, 1168, 1199, 1199, 1332, 1332, 1333, 1333, 2505, 2505, 2505, 2505, 2694, 2694, 2695, 2695], "q = (0, 1/2, 1/2)": [78, 78, 88, 88, 112, 112, 119, 119, 123, 123, 132, 132, 150, 150, 164, 164, 183, 183, 205, 205, 235, 235, 254, 254, 362, 362, 373, 373, 406, 406, 408, 408, 433, 433, 446, 446, 472, 472, 488, 488, 513, 513, 518, 518, 562, 562, 579, 579, 891, 891, 900, 900, 950, 950, 957, 957, 1016, 1016, 1021, 1021, 1034, 1034, 1043, 1043, 1057, 1057, 1098, 1098, 1166, 1166, 1184, 1184, 1321, 1321, 1344, 1344, 2504, 2504, 2508, 2508, 2656, 2656, 2758, 2758], "q = (1/2, 1/2, 1/2)": [82, 82, 91, 91, 114, 114, 117, 117, 121, 121, 128, 128, 162, 162, 162, 162, 184, 184, 194, 194, 235, 235, 257, 257, 364, 364, 367, 367, 406, 406, 423, 423, 424, 424, 439, 439, 482, 482, 482, 482, 514, 514, 518, 518, 564, 564, 576, 576, 891, 891, 900, 900, 950, 950, 957, 957, 1016, 1016, 1021, 1021, 1034, 1034, 1042, 1042, 1057, 1057, 1098, 1098, 1171, 1171, 1179, 1179, 1321, 1321, 1344, 1344, 2505, 2505, 2508, 2508, 2656, 2656, 2758, 2758], "q = (1/2, 0, 1/2)": [85, 85, 85, 85, 104, 104, 104, 104, 127, 127, 127, 127, 151, 151, 151, 151, 177, 177, 177, 177, 261, 261, 261, 261, 362, 362, 362, 362, 406, 406, 406, 406, 434, 434, 434, 434, 490, 490, 490, 490, 529, 529, 529, 529, 564, 564, 564, 564, 897, 897, 897, 897, 956, 956, 956, 956, 1023, 1023, 1023, 1023, 1042, 1042, 1042, 1042, 1075, 1075, 1075, 1075, 1186, 1186, 1186, 1186, 1332, 1332, 1332, 1332, 2505, 2505, 2505, 2505, 2694, 2694, 2694, 2694]}, "dispersion_cm-1": {"(ζ, 0, 0)": {"ζ = 0": [0, 0, 0, 74, 77, 77, 80, 93, 106, 127, 129, 137, 139, 142, 146, 157, 171, 173, 179, 181, 275, 275, 294, 311, 335, 350, 383, 383, 387, 403, 424, 427, 429, 430, 447, 460, 468, 470, 478, 490, 502, 521, 526, 542, 546, 565, 576, 577, 881, 885, 894, 894, 943, 945, 953, 959, 1016, 1017, 1019, 1019, 1024, 1028, 1047, 1047, 1051, 1052, 1093, 1095, 1163, 1175, 1246, 1246, 1333, 1333, 1336, 1338, 2504, 2505, 2505, 2505, 2642, 2647, 2733, 2737], "ζ = 1/4*": [21, 22, 42, 60, 70, 81, 88, 94, 103, 123, 124, 129, 139, 154, 154, 157, 158, 176, 182, 183, 273, 273, 296, 308, 337, 347, 384, 386, 387, 400, 424, 427, 430, 431, 450, 461, 467, 472, 476, 483, 507, 518, 528, 537, 552, 563, 577, 577, 882, 884, 894, 894, 943, 945, 954, 958, 1016, 1016, 1020, 1021, 1023, 1027, 1047, 1047, 1051, 1052, 1093, 1094, 1165, 1173, 1246, 1246, 1333, 1333, 1336, 1337, 2505, 2505, 2505, 2505, 2643, 2646, 2734, 2737], "ζ = 1/2": [40, 40, 45, 45, 80, 80, 91, 91, 109, 109, 119, 119, 147, 147, 157, 157, 170, 170, 184, 184, 271, 271, 302, 302, 342, 342, 386, 386, 393, 393, 425, 425, 432, 432, 461, 461, 466, 466, 477, 477, 513, 513, 532, 532, 558, 558, 577, 577, 883, 883, 894, 894, 944, 944, 956, 956, 1016, 1016, 1021, 1021, 1025, 1025, 1047, 1047, 1051, 1051, 1094, 1094, 1169, 1169, 1246, 1246, 1333, 1333, 1337, 1337, 2505, 2505, 2505, 2505, 2644, 2644, 2735, 2735]}, "(0, ζ, 0)": {"ζ = 0": [0, 0, 0, 74, 77, 77, 80, 90, 104, 127, 129, 137, 139, 146, 148, 157, 171, 173, 179, 187, 273, 275, 294, 333, 335, 350, 382, 384, 387, 408, 424, 429, 430, 439, 447, 454, 460, 477, 478, 487, 502, 521, 526, 537, 546, 555, 565, 602, 881, 885, 894, 894, 943, 953, 954, 955, 1016, 1017, 1019, 1024, 1027, 1035, 1046, 1047, 1052, 1071, 1092, 1093, 1163, 1163, 1179, 1246, 1323, 1333, 1333, 1344, 2504, 2505, 2505, 2507, 2642, 2704, 2733, 2757], "ζ = 1/4*": [38, 42, 63, 72, 84, 99, 100, 101, 116, 122, 122, 134, 142, 154, 155, 160, 172, 175, 191, 192, 267, 274, 294, 310, 338, 346, 376, 387, 397, 404, 410, 421, 431, 443, 446, 449, 466, 479, 480, 484, 509, 519, 534, 535, 556, 556, 569, 593, 882, 885, 893, 893, 943, 951, 951, 953, 1014, 1016, 1017, 1022, 1030, 1039, 1045, 1047, 1056, 1075, 1084, 1093, 1161, 1163, 1179, 1222, 1325, 1333, 1333, 1341, 2504, 2505, 2506, 2507, 2673, 2713, 2731, 2750], "ζ = 1/2": [62, 62, 87, 87, 91, 91, 107, 107, 130, 130, 135, 135, 140, 140, 160, 160, 190, 190, 212, 212, 263, 263, 274, 274, 341, 341, 382, 382, 399, 399, 408, 408, 438, 438, 447, 447, 475, 475, 483, 483, 517, 517, 537, 537, 561, 561, 579, 579, 884, 884, 891, 891, 947, 947, 951, 951, 1012, 1012, 1018, 1018, 1041, 1041, 1044, 1044, 1067, 1067, 1085, 1085, 1160, 1160, 1191, 1191, 1331, 1331, 1334, 1334, 2505, 2505, 2507, 2507, 2711, 2711, 2734, 2734]}, "(0, 0, ζ)": {"ζ = 0": [0, 0, 0, 74, 77, 77, 80, 90, 104, 127, 129, 137, 140, 142, 146, 164, 171, 173, 179, 179, 273, 275, 294, 311, 335, 372, 382, 383, 387, 403, 424, 427, 430, 430, 447, 454, 460, 470, 477, 479, 521, 526, 526, 544, 555, 565, 565, 576, 881, 894, 894, 917, 945, 945, 953, 955, 1016, 1017, 1019, 1019, 1028, 1040, 1046, 1047, 1051, 1075, 1092, 1093, 1163, 1175, 1178, 1246, 1323, 1333, 1336, 1340, 2504, 2504, 2505, 2505, 2647, 2688, 2704, 2733], "ζ = 1/4*": [43, 44, 68, 79, 85, 96, 96, 97, 109, 125, 134, 136, 141, 146, 148, 161, 168, 170, 173, 185, 264, 269, 280, 295, 346, 367, 375, 376, 396, 405, 409, 416, 427, 428, 446, 456, 474, 479, 482, 483, 523, 526, 533, 540, 558, 560, 568, 568, 886, 895, 897, 913, 949, 951, 955, 956, 1018, 1019, 1021, 1025, 1033, 1040, 1045, 1046, 1053, 1077, 1087, 1090, 1163, 1175, 1179, 1231, 1327, 1329, 1336, 1338, 2504, 2505, 2505, 2505, 2663, 2690, 2701, 2722], "ζ = 1/2": [74, 74, 85, 85, 106, 106, 107, 107, 123, 123, 130, 130, 147, 147, 154, 154, 162, 162, 196, 196, 259, 259, 261, 261, 364, 364, 366, 366, 402, 402, 404, 404, 432, 432, 440, 440, 485, 485, 489, 489, 528, 528, 533, 533, 562, 562, 566, 566, 892, 892, 904, 904, 955, 955, 956, 956, 1021, 1021, 1024, 1024, 1042, 1042, 1042, 1042, 1070, 1070, 1084, 1084, 1168, 1168, 1199, 1199, 1332, 1332, 1333, 1333, 2505, 2505, 2505, 2505, 2694, 2694, 2695, 2695]}}, "density_of_states": {"bin_width_cm-1": 200, "percent_of_modes": [23, 12, 22, 0, 10, 18, 6, 0, 0, 0, 0, 0, 5, 5]}, "mean_frequency_cm-1": 781, "mean_frequency_by_element_cm-1": {"Li": 412, "H": 1514, "P": 571, "O": 484}, "debye_temperature_of_the_mean_frequency_K": 1497, "widest_gap_cm-1": 1160, "branch_groups": [{"branches": 20, "range_cm-1": [0, 215], "kinetic_energy_percent": {"O": 70, "P": 23}}, {"branches": 20, "range_cm-1": [235, 492], "kinetic_energy_percent": {"Li": 46, "O": 43}}, {"branches": 8, "range_cm-1": [501, 602], "kinetic_energy_percent": {"O": 55, "Li": 22, "P": 20}}, {"branches": 4, "range_cm-1": [881, 917], "kinetic_energy_percent": {"O": 67, "P": 23}}, {"branches": 4, "range_cm-1": [943, 959], "kinetic_energy_percent": {"H": 89}}, {"branches": 12, "range_cm-1": [1012, 1101], "kinetic_energy_percent": {"H": 60, "O": 28, "P": 11}}, {"branches": 4, "range_cm-1": [1160, 1246], "kinetic_energy_percent": {"O": 55, "P": 40}}, {"branches": 4, "range_cm-1": [1321, 1344], "kinetic_energy_percent": {"H": 88}}, {"branches": 4, "range_cm-1": [2504, 2508], "kinetic_energy_percent": {"H": 97}}, {"branches": 4, "range_cm-1": [2642, 2758], "kinetic_energy_percent": {"H": 93}}], "zero_point_energy_meV_per_atom": 145.2, "vibrational_free_energy_meV_per_atom": {"50 K": 145, "100 K": 144, "200 K": 137, "298 K": 126, "600 K": 65, "1000 K": -59}, "vibrational_entropy_J_per_K_mol_atoms": {"50 K": 1.2, "100 K": 3.8, "200 K": 8.9, "298 K": 13.5, "600 K": 24.5, "1000 K": 34.8}, "isochoric_heat_capacity_J_per_K_mol_atoms": {"50 K": 2.4, "100 K": 5.4, "200 K": 9.7, "298 K": 12.9, "600 K": 18.6, "1000 K": 21.6}, "isochoric_specific_heat_at_298_K_J_per_g_K": 1.03, "mean_on_site_force_constant_N_per_m": {"Li": 75, "H": 172, "P": 1002, "O": 385}, "rms_displacement_along_one_axis_at_298_K_Å": {"Li": 0.134, "H": 0.181, "P": 0.116, "O": 0.139}, "rms_displacement_along_one_axis_at_0_K_Å": {"Li": 0.084, "H": 0.131, "P": 0.051, "O": 0.069}, "rms_displacement_by_axis_at_298_K_Å": {"Li": {"a": 0.122, "b": 0.144, "c": 0.134}, "H": {"a": 0.191, "b": 0.164, "c": 0.188}, "P": {"a": 0.112, "b": 0.116, "c": 0.119}, "O": {"a": 0.132, "b": 0.145, "c": 0.139}}}, "structure": {"cell": {"a": 11.033, "b": 5.048, "c": 5.154}, "sites": [["Li", "4a", 0.0796, 0.0141, 0], ["H", "4a", 0.1282, 0.5762, 0.396], ["H", "4a", 0.1599, 0.5013, 0.8632], ["P", "4a", 0.1537, 0.32, 0.4836], ["O", "4a", 0.0693, 0.1218, 0.3614], ["O", "4a", 0.1229, 0.3337, 0.7852], ["O", "4a", 0.2124, 0.771, 0.9414]], "relaxed_in": "r²SCAN", "starting_structure": "a calculated one from the Materials Project"}, "ground_state": {"method": "r²SCAN", "program": "dft", "energy_above_hull_meV_per_atom": 2, "magnetic_order": "none"}, "notes_on_the_results": {"notes": ["The zone's boundary is listed only where a wave doubles the cell. The softest mode there has 56% of its kinetic energy on O and 35% on P."]}, "run_times": {"this_property": ["r²SCAN single point (28 atoms, 64 k-points): 20 s on 4 vCPUs (AMD EPYC).", "r²SCAN single point, 189 runs: from 6 s (28 atoms, 64 k-points) to 22 s (56 atoms, 32 k-points) on 16 vCPUs (AMD EPYC), summing to 45 min.", "r²SCAN DFPT permittivity and Born charges with their ground state (28 atoms, 32 k-points, further k-points of its own for the field's response): 9 s on 16 vCPUs (AMD EPYC).", "phonopy, phonon spectrum and thermal properties from given force constants (28 atoms): 6 s on 4 vCPUs (AMD EPYC).", "phonopy, phonon density of states from given force constants (28 atoms): 3 s on 4 vCPUs (AMD EPYC).", "phonopy, phonon dispersion from given force constants (28 atoms): 2 s on 4 vCPUs (AMD EPYC).", "Together these used 12 vCPU-hours."]}}